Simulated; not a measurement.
{"formula": "CaGe(BO3)2", "space_group": "R-3", "property": "effective masses", "method": {"name": "r²SCAN without spin–orbit coupling or phonons, as the bare bands' conductivity masses, averaged over each edge's carriers at 300 K", "program": "The DFT code and BoltzTraP2 26.3.1", "known_error": "We have no test on bands as narrow as its holes', whose masses depend strongly on the functional, and whose real carriers often hop as small polarons, while in our tests the electrons' masses of 12 semiconductors were 8% off HSE06's."}, "notes": ["A carrier's mass is the harmonic mean over directions.", "The distance to the next band is the least at one k-point, among the states within 0.1 eV of the edge.", "Coordinates of k are in the reciprocal axes of the conventional cell.", "The remaining notes are on the crystal's structure and ground state.", "The gap in r²SCAN is typically 20 to 30% too narrow, by our tests."], "structure": {"cell": {"a": 4.708, "c": 15.637}, "sites": [["Ca", "3a", 0, 0, 0], ["Ge", "3b", 0, 0, 0.5], ["B", "6c", 0, 0, 0.2335], ["O", "18f", 0.0207, 0.4013, 0.9042]], "relaxed_in": "r²SCAN", "starting_structure": "a calculated one, made by putting other elements into a structure from the Materials Project or the Crystallography Open Database and relaxing it with the learned potential PET-OMat"}, "values": {"electron_mass_mₑ": 1.3, "electron_masses_by_direction_mₑ": {"in the ab plane": 1.0, "along c": 3.9}, "electron_density_of_states_mass_mₑ": 1.5, "effective_density_of_conduction_states_at_300_K_per_cm3": 4.8e+19, "conduction_bottom_at": "zone-boundary point k = (0, 0, 1.5)", "distance_to_the_next_conduction_band_eV": 2.02, "hole_mass_mₑ": 4.8, "hole_masses_by_direction_mₑ": {"in the ab plane": 3.7, "along c": 12}, "hole_density_of_states_mass_mₑ": 14, "effective_density_of_valence_states_at_300_K_per_cm3": 1.3e+21, "valence_top_at": "zone-boundary point k = (0.5, 0, 0.5)", "distance_to_the_next_valence_band_eV": 0.01}, "ground_state": {"method": "r²SCAN", "program": "dft", "energy_above_hull_meV_per_atom": 6, "magnetic_order": "none"}, "run_times": {"this_property": ["r²SCAN single point with band energies, 2 runs (10 atoms, 100 k-points): 5 s (bands at 1 k-point) and 10 s (bands at 114 k-points) on 4 vCPUs (AMD EPYC).", "r²SCAN single point with band energies, 4 runs (10 atoms, 100 k-points): from 5 s (bands at 320 k-points) to 9 s (bands at 299 k-points) on 16 vCPUs (AMD EPYC), summing to 30 s.", "BoltzTraP2, band interpolation and Boltzmann transport (10 atoms, 5 bands, 630 irreducible k-points): 9 s on 4 vCPUs (AMD EPYC).", "Together these used 9.6 vCPU-minutes."]}}